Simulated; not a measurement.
{"formula": "Cu2CdGeTe2Se2", "space_group": "Fmm2", "property": "point defect", "of": {"defect": "Se on Te's site"}, "method": {"name": "r²SCAN+rVV10 supercell at one k-point, searched from several starting structures in PBEsol, corrected for its size, and set against HSE06's band edges", "program": "VASP 6.6.1, with our DFT code for the band edges and the permittivity, and pydefect 0.10.1 for the correction", "known_error": "This sort of defect wasn't checked systematically, but donors' levels deeper than 0.1 eV were 0.4 eV from measured ones on average, and anion vacancies' 0.6 eV; formation energies were 0.5 eV off for Schottky and Frenkel pairs, nearly all in halides, and a like calculation of neutral oxygen vacancies was 0.8 eV off; those tests had no host whose gap r²SCAN closes."}, "notes": ["An electron that might trap itself beside it wasn't sought. Only the nearest neighbours are listed, so longer bonds may be left out.", "The remaining notes are on the crystal's structure and ground state.", "r²SCAN+rVV10 puts Cu's and Ag's filled d levels too high, so such a compound's gap is typically 0.6 to 1.1 eV too narrow, and can close."], "caution": "Some of these results are doubtful; see the notes after them.", "structure": {"cell": {"a": 8.407, "b": 8.452, "c": 11.439}, "sites": [["Cu", "8b", 0.25, 0.25, 0], ["Cd", "4a", 0, 0, 0.2255], ["Ge", "4a", 0, 0, 0.732], ["Te", "8c", 0, 0.2381, 0.8752], ["Se", "8d", 0.2285, 0, 0.6016]], "relaxed_in": "r²SCAN+rVV10", "starting_structure": "a calculated one from the Open Quantum Materials Database"}, "values": {"host_band_gap_eV": 0.61, "stable_charges": [0], "transition_levels": [], "formation_energy_with_fermi_level_at_valence_band_top_eV": {"0": -0.03}, "formation_energy_with_fermi_level_in_mid_gap_eV": -0.03, "growth_for_these_energies": {"favours_the_defect": "most", "chemical_potentials_from_elements_at_0_K_eV": {"Se": -0.37, "Te": 0.0}, "in_equilibrium_with": ["the phases into which the crystal would decompose, in its place", "solid GeTe from Alexandria", "solid Cu₅Ge₂Se₇ (structure by analogy)", "solid Cu₃GeTe₄ (structure by analogy)"]}}, "ground_state": {"method": "r²SCAN+rVV10", "program": "our DFT code", "energy_above_hull_meV_per_atom": 30, "magnetic_order": "none"}, "notes_on_the_results": {"notes": ["Charges from +2 to −2 were calculated, in a supercell of 48 atoms whose images lie 11.0 Å apart. There, at one mean-value k-point, away from Γ, VASP relaxed 15 defect structures with PBEsol, and then, with r²SCAN+rVV10, the best at each charge that the defect held. A relaxation stops, often at its first step in the second functional, once it is predicted to gain under 4 meV more in the first or 8 meV in the second, and that gain is counted. One that runs out of steps may have up to 50 meV left. The size correction (after Kumagai and Oba) uses a static permittivity of 12.8 to 13.6 by axis, from our DFT code's perturbation theory with r²SCAN. That functional gives this crystal a direct gap of only 0.06 eV, so the permittivity is a rough one, from a coarse k-mesh that avoids the points of high symmetry.", "Aligned by the mean electrostatic potential, HSE06's valence-band top lies 0.42 eV below r²SCAN+rVV10's, and its conduction-band bottom 0.15 eV above r²SCAN+rVV10's, whose gap is 0.04 eV with the supercell's settings. Since its bands meet or nearly do, r²SCAN+rVV10's edges needn't be the same states as HSE06's, so whatever rests on them is rough. Spin–orbit coupling is left out, and may narrow that gap by up to a few tenths of an eV. Unless it is said below, a deep level stays put while those edges move, so its depth changes by that edge's shift.", "The defect is neutral at every Fermi level, with no level in the gap.", "At a charge of 0, it has 2 Cu at 2.40 Å, 1 Ge at 2.43 Å and 1 Cd at 2.67 Å, where Te had 2 Cu at 2.54 Å, 1 Ge at 2.59 Å and 1 Cd at 2.80 Å.", "These energies put the crystal 30 meV per atom above its competing phases of other formulas, which is within the functional's error, so it is taken as level with them, which narrows the chemical potentials' range or fixes them.", "When neutral it costs about nothing, so it mixes freely with the host."]}, "run_times": {"this_property": ["Our DFT code, r²SCAN single point, 2 runs (8 atoms): 12 s (4×4×4 k-mesh) and 37 s (432 k-points) on 4 vCPUs (AMD EPYC).", "Our DFT code, r²SCAN single point with band energies (8 atoms, 245 k-points, bands at 183 k-points): 16 s on 16 vCPUs (AMD EPYC).", "Our DFT code, r²SCAN single point with band energies, 3 runs (8 atoms): from 17 s (5×5×5 k-mesh, bands at 4 k-points) to 25 s (245 k-points, bands at 4 k-points) on 4 vCPUs (AMD EPYC), summing to 64 s.", "Our DFT code, HSE06 single point with band energies, 2 runs (8 atoms, 75 k-points): 90 s (bands at 4 k-points) and 1.7 min (bands at 3 k-points) on 16 vCPUs (AMD EPYC).", "Our DFT code, HSE06 single point (8 atoms, 75 k-points): 66 s on 16 vCPUs (AMD EPYC).", "Our DFT code, r²SCAN DFPT permittivity and Born charges with their ground state (8 atoms, 45 k-points): 14 min on 4 vCPUs (AMD EPYC).", "Our DFT code, r²SCAN DFPT Γ-point phonons with their ground state (8 atoms, 45 k-points): 14 min on 16 vCPUs (AMD EPYC).", "pydefect, finite-size charge corrections, 12 runs: 2 to 3 s each on 4 vCPUs, summing to 25 s.", "Its runs, timed or not, include those on the perfect crystal, and any on an element, but not those behind its hull of competing phases."]}}